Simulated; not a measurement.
{"formula": "CrFe2AlC", "space_group": "P4/mmm", "property": "optical response and colour of a metal", "method": {"name": "r²SCAN", "program": "dft", "known_error": "In our tests on 21 metals, its reflectance near 633 nm missed the measured one by 4 percentage points in the median, but by 19 to 28 in copper, TiN and AuAl₂, and in an earlier test by 38 in VN."}, "notes": ["The spectrum is that of independent particles, without local fields or spin–orbit coupling. The free electrons' damping isn't calculated, but taken as 0.1 eV. The transitions between bands are smeared by 0.1 eV, and their lifetimes, which would smooth peaks and dips, are left out.", "A reflectance is a flat surface's at normal incidence, and the colour is that of its mirror reflection in daylight. They and ε are means over polarisations. The film is free-standing and has that mean ε, and the sunlight is AM1.5G. The sphere is far smaller than the wavelength, and a value for a range is a mean over photon energy.", "These are the figures of the magnetic order that is given, and can change much with that order. The plasma energy and colour can be far off if the moments are false. Its magnetic order, with its orbitals, has less symmetry than the structure, and so adds to any difference between polarisations. Domains, or warmth, would average that part out.", "The lowest plasmon is taken as the first energy at which ε₁ rises through zero with an ε₂ under 2, or under 5 if that zero is sharp. The strongest peak of energy loss can lie far higher. Over 8 eV ε₁ often grazes zero, so the plasmon can be many eV wide, and another zero could have counted. Its energy hasn't been tested against measurement.", "The remaining notes are on the crystal's structure and ground state.", "r²SCAN puts the magnetic metals Cr, Fe and Co too low in energy beside many of their compounds, so one that has been made can seem unstable, most of all where that element is among its competing phases.", "r²SCAN can give a metal moments that are too large, or that the real one lacks, and can choose the wrong order."], "structure": {"cell": {"a": 3.808, "c": 3.859}, "sites": [["Cr", "1a", 0, 0, 0], ["Fe", "2e", 0, 0.5, 0.5], ["Al", "1c", 0.5, 0.5, 0], ["C", "1b", 0, 0, 0.5]], "relaxed_in": "r²SCAN", "starting_structure": "a calculated one from the Alexandria database"}, "values": {"unscreened_plasma_energy_of_free_electrons_eV": 2.72, "polarisation_of_plasmon_and_onset": "along c", "lowest_plasmon_eV": 17.59, "interband_onset_eV": null, "reflectance_percent": {"450 nm": 40, "550 nm": 43, "633 nm": 50, "650 nm": 51}, "permittivity_at_633_nm": {"ε1": 1.3, "ε2": 18}, "interband_ε2": {"0.5 eV": 40, "0.75 eV": 37, "1 eV": 26, "1.25 eV": 24, "1.5 eV": 21, "2 eV": 17, "3 eV": 12, "5 eV": 11}, "colour_CIELAB": {"L*": 72, "a*": 4, "b*": 5, "C*": 6}, "sunlight_absorbed_by_an_opaque_piece_percent": 50, "daylight_through_a_10_nm_film_percent": 32, "width_of_hyperbolic_range_eV": null, "absorption_of_a_small_sphere_in_water_um2_per_um3": {"400 to 700 nm": 15, "700 to 1350 nm": 5.5}, "mean_interband_ε2_from_800_to_2500_nm": 29}, "ground_state": {"method": "r²SCAN", "program": "dft", "energy_above_hull_meV_per_atom": 124, "magnetic_order": "ferrimagnetic"}, "notes_on_the_results": {"notes": ["The free electrons' plasma energy is 2.72 eV (2.6 across c and 2.9 along c). The plasmon is given for light polarised along c, where the crystal conducts best. That polarisation's ε₁ first rises through zero at 0.62 eV, but with an ε₂ of 43 that is too damped to count as a plasmon. The lowest zero that is sharp, or has little loss, is the plasmon at 17.59 eV.", "For light polarised along c, the ε₂ of the transitions between bands is already over 1 at 0.3 eV, the lowest energy that is looked at, so no onset is given. A clear window, in which it stays under 1 just above the plasmon, is looked for only where the plasmon lies under 5 eV.", "At 633 nm, by axis, ε is 2.6 + 16i across c and −1.2 + 22i along c. Depending on the polarisation, it reflects 47% across c and 56% along c, a contrast of 9 points.", "The absorption of a small sphere of it in water has no strong, clear peak between 0.5 and 5 eV, but rises to 42 μm² per μm³ by 5 eV. The sphere's plasmon needs ε₁ near −3.5 and a small ε₂.", "From 0.3 eV, the lowest energy that is looked at, to 0.87 eV, ε₁ is negative for one polarisation and positive for another, and that is the widest of several such stretches. But to count as hyperbolic it has to be larger in size than ε₂ in both, and no such range is 0.05 eV wide. Within that stretch it comes nearest at 0.44 eV, where ε is −1.4 + 45i across c and −7.6 + 60i along c.", "The order of its spins splits polarisations that the structure makes alike, so its contrast between polarisations and any hyperbolic range may owe something to that order, and aren't given as values."]}, "run_times": {"this_property": ["r²SCAN single point with independent-particle optics (10 atoms, 9×9×9 k-mesh, 123 bands, k·p interpolation between the k-points, spin-polarised): 62 s on 16 vCPUs (AMD EPYC)."]}}